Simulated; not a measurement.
{"formula": "Li2EuGeS4", "space_group": "I-42m", "property": "Bader charges", "method": {"name": "r²SCAN, with Bader's analysis of the density", "program": "our DFT code", "known_error": "In our tests on over 100 crystals, our DFT code's and VASP's mean charges of an element differed by 0.01 e in the median, and by about 0.3 e at most, in perchlorates, where our DFT code's match a calculation with all the electrons."}, "notes": ["A Bader charge is not an oxidation state: in a salt it's usually smaller, and in an alloy it also counts how the atoms share the space.", "Our own script averages the atoms' charges, and gives any maximum of the density on a bond between two like atoms of a non-metal or metalloid to those atoms.", "The remaining notes are on the crystal's structure and ground state.", "r²SCAN can make the volume of a compound of divalent Eu 5% too small.", "r²SCAN puts europium's filled 4f states too high, so the real gap may be much wider than r²SCAN's.", "r²SCAN can choose the wrong magnetic order, or give one to a crystal that really has none."], "caution": "The crystal's structure or ground state is in some doubt; see the notes after the results.", "structure": {"cell": {"a": 6.539, "c": 7.691}, "sites": [["Li", "4d", 0, 0.5, 0.25], ["Eu", "2a", 0, 0, 0], ["Ge", "2b", 0, 0, 0.5], ["S", "8i", 0.1973, 0.1973, 0.336]], "relaxed_in": "r²SCAN", "starting_structure": "a measured one from the Crystallography Open Database"}, "values": {"mean_charges_e": {"Li": 0.89, "Eu": 1.54, "Ge": 1.44, "S": -1.19}, "mean_basin_volumes_Å3": {"Li": 3.8, "Eu": 20.7, "Ge": 12.1, "S": 31.0}}, "ground_state": {"method": "r²SCAN", "program": "our DFT code", "energy_above_hull_meV_per_atom": 0, "magnetic_order": "antiferromagnetic", "kind_of_order_is_decided_in_this_method": false}, "notes_on_the_results": {"notes": ["The remaining notes are on the crystal's structure and ground state.", "The magnetic order is undecided, since the lowest states are too close to rank with confidence."]}, "run_times": {"this_property": ["Our DFT code, r²SCAN single point with Bader charges (16 atoms, 108 k-points, spin-polarised): 27 s on 4 vCPUs (AMD EPYC)."]}}